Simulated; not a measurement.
{"formula": "ZnIn2Ga6", "space_group": "P2/m", "property": "plasma frequency and Fermi velocity", "method": {"name": "r²SCAN", "program": "The DFT code and BoltzTraP2 26.3.1", "known_error": "In our tests on 28 metals, its plasma frequencies missed the measured ones by 13% in the median and were mostly too high, most of all in the magnets Fe and FeSn, at 1.7 and 2.6 times the measured."}, "notes": ["The sums over the Fermi surface are at 300 K, without spin–orbit coupling. The plasma frequency is Drude's, unscreened. All electrons are taken to have one mean free path λ, which isn't calculated. Correlations that make electrons heavier are left out."], "caution": "Some of these results are doubtful; see the notes after them.", "structure": {"cell": {"a": 7.892, "b": 2.906, "c": 8.551, "beta": 115.68}, "sites": [["Zn", "1a", 0, 0, 0], ["In", "2n", 0.4046, 0.5, 0.6506], ["Ga", "2m", 0.0746, 0, 0.675], ["Ga", "2n", 0.2045, 0.5, 0.2786], ["Ga", "2n", 0.3113, 0.5, 0.981]], "relaxed_in": "r²SCAN", "starting_structure": "a calculated one from the Alexandria database"}, "values": {"plasma_frequency_eV": 8.0, "rms_fermi_velocity_1e5_m_per_s": 11.5, "resistivity_times_mean_free_path_1e-16_ohm_m2": 9.5, "lowest_plasma_frequency_eV": 7.66, "highest_plasma_frequency_eV": 8.31, "resistivity_times_mean_free_path_along_best_axis_1e-16_ohm_m2": 9.0, "resistivity_times_mean_free_path_along_worst_axis_1e-16_ohm_m2": 10.5}, "ground_state": {"method": "r²SCAN", "program": "dft", "energy_above_hull_meV_per_atom": 92, "magnetic_order": "none"}, "notes_on_the_results": {"notes": ["The plasma frequency is 8.31 eV at 6° from [10−1], 8.03 along b and 7.66 at 11° from [101], with a root mean square of 8.00. On their own k-mesh, these sums have 0.37 states per eV and atom at the Fermi level.", "The resistivity times λ is 9.00 × 10⁻¹⁶ Ω m² at 3° from [10−1], 9.18 along b and 10.5 at 8° from [101], with a harmonic mean of 9.50.", "These figures aren't quite converged: between the two densest k-meshes that were used, the lowest, the middle and the highest plasma frequency differ by 0.15, 0.27 and 0.32 eV, and their root mean square by 3%.", "A check of the slopes at some points suggests that the interpolation makes the plasma frequency about 3% too low.", "The remaining notes are on the crystal's structure and ground state.", "The crystal's relaxation began in space group P-1 with 9 atoms in the primitive cell, and ended within 0.03 Å of the higher symmetry of space group P2/m."]}, "run_times": {"this_property": ["r²SCAN single point with band energies, 17 runs (9 atoms, 280 k-points): from 15 s (bands at 320 k-points) to 44 s (bands at 1,892 k-points) on 16 vCPUs, summing to 8.4 min.", "BoltzTraP2, band interpolation and Boltzmann transport, 3 runs (9 atoms): from 11 s (8 bands, 226 irreducible k-points) to 24 s (9 bands, 1,702 irreducible k-points) on 4 vCPUs (AMD EPYC), summing to 51 s.", "BoltzTraP2, band interpolation and Boltzmann transport, 2 runs (9 atoms, 9 bands): 47 s (4,622 irreducible k-points) and 11 min (13,250 irreducible k-points) on 32 vCPUs (AMD EPYC).", "Together these used 8.8 vCPU-hours."]}}